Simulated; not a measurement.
{"formula": "Ca3NpO6", "space_group": "R-3", "property": "Bader charges", "method": {"name": "r²SCAN+U (U = 1 eV on Np), with Bader's analysis of the density", "program": "our DFT code", "known_error": "In our tests on over 100 crystals, our DFT code's and VASP's mean charges of an element differed by 0.01 e in the median, and by about 0.3 e at most, in perchlorates, where our DFT code's match a calculation with all the electrons."}, "notes": ["A Bader charge is not an oxidation state: in a salt it's usually smaller, and in an alloy it also counts how the atoms share the space.", "Our own script averages the atoms' charges, and gives any maximum of the density on a bond between two like atoms of a non-metal or metalloid to those atoms.", "The values leave out spin–orbit coupling.", "The remaining notes are on the crystal's structure and ground state.", "The ground state's moments on neptunium are the spins alone, without the orbital moments that spin–orbit coupling brings. The real moments on neptunium, and their order, may be quite different, or they may vanish.", "With spin–orbit coupling a gap in r²SCAN+U is usually too narrow, so it needn't be nearer the real one than the gap without.", "r²SCAN+U can choose the wrong magnetic order, or give one to a crystal that really has none."], "caution": "The crystal's structure or ground state is in some doubt; see the notes after the results.", "structure": {"cell": {"a": 9.594, "c": 11.343}, "sites": [["Ca", "18f", 0.0391, 0.2676, 0.21], ["Np", "3a", 0, 0, 0], ["Np", "3b", 0, 0, 0.5], ["O", "18f", 0.0263, 0.181, 0.8875], ["O", "18f", 0.0294, 0.1979, 0.4052]], "relaxed_in": "r²SCAN+U (U = 1 eV on Np)", "starting_structure": "a calculated one from the Alexandria database"}, "values": {"mean_charges_e": {"Ca": 1.59, "Np": 2.78, "O": -1.26}, "mean_basin_volumes_Å3": {"Ca": 12.3, "Np": 14.1, "O": 16.6}}, "ground_state": {"method": "r²SCAN+U", "program": "our DFT code", "energy_above_hull_meV_per_atom": 0, "magnetic_order": "ferrimagnetic", "kind_of_order_is_decided_in_this_method": false}, "notes_on_the_results": {"notes": ["The remaining notes are on the crystal's structure and ground state.", "The magnetic order is undecided, since the lowest states are too close to rank with confidence. Its opposed Np moments are equal, as in an antiferromagnet, and it counts as ferrimagnetic only because no symmetry relates their sites."]}, "run_times": {"this_property": ["Our DFT code, r²SCAN+U single point with Bader charges (20 atoms, 128 k-points, spin-polarised): 39 s on 16 vCPUs (Intel Xeon)."]}}